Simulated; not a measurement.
{"formula": "Lu3Ga5O12", "space_group": "Ia-3d", "property": "refractive index and optical absorption", "method": {"name": "r²SCAN by independent particles, moved to HSE06's gap, without excitons, local fields, phonons or spin–orbit coupling", "program": "dft", "known_error": "In our tests on 54 crystals with direct gaps over 1.2 eV, it missed the refractive index measured below the gap by 3% on average, while Abbe numbers were about a quarter too high, and absorption near the edge was often only half the measured."}, "notes": ["r²SCAN puts lutetium's filled 4f level too high, so it may form the valence top here or mix into it, where a real crystal's doesn't.", "The remaining notes are on the crystal's structure and ground state.", "The gap in r²SCAN is typically 20 to 30% too narrow, by our tests."], "values": {"refractive_index_at_long_wavelengths": 1.91, "electronic_permittivity": 3.65, "refractive_index_at_589_nm": 1.94, "abbe_number": 50, "onset_of_direct_absorption_at_1_per_μm_eV": 5.31, "onset_above_band_gap_eV": 0.1, "onset_of_direct_absorption_at_10_per_μm_eV": 6.07, "direct_absorption_at_589_nm_per_μm": 0, "efficiency_of_an_ideal_solar_cell_0.5_μm_thick_by_direct_absorption_percent": 0.0}, "structure": {"cell": {"a": 12.172}, "sites": [["Lu", "24c", 0.125, 0, 0.25], ["Ga", "16a", 0, 0, 0], ["Ga", "24d", 0.375, 0, 0.25], ["O", "96h", 0.0266, 0.0569, 0.6505]], "relaxed_in": "r²SCAN", "starting_structure": "a calculated one from the Materials Project"}, "ground_state": {"method": "r²SCAN", "program": "dft", "energy_above_hull_meV_per_atom": 0, "magnetic_order": "none"}, "notes_on_the_results": {"notes": ["Every transition is moved up by 1.15 eV, which makes the least direct gap 5.21 eV, as in HSE06. That is also its band gap.", "The transition across r²SCAN's least direct gap, at Γ, is forbidden or nearly so: its Kane energy 2|p|²/m is under 0.01 eV. The first transition at that point whose mean Kane energy is 1 eV or more lies 0.09 eV higher.", "Up to 12 eV, the mean ε₂, smoothed, has peaks of 4.9 at 9.3 eV and 5.1 at 10.9 eV.", "The onsets share the error of HSE06's gap. In our tests on crystals other than halides to which it gave 4 to 6 eV, HSE06 missed 14 measured band gaps by 0.4 eV on average, nearly always too narrow, and 28 edges of absorption by as much, either way."]}, "run_times": {"this_property": ["HSE06 single point (80 atoms, 2×2×2 k-mesh): 50 s on 32 vCPUs (AMD EPYC).", "r²SCAN single point with independent-particle optics, 2 runs (80 atoms, 3×3×3 k-mesh): 67 s (1 k-point for the optics, 186 empty bands) and 17 min (267 empty bands) on 16 vCPUs (AMD EPYC).", "Together these used 5.3 vCPU-hours."]}}